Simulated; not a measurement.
{"formula": "BeSiN2", "space_group": "Pna2_1", "property": "electronic permittivity and Born charges", "method": {"name": "HSE06 perturbation theory, with the ions held, on the structure from r²SCAN", "program": "dft", "known_error": "In our tests of HSE06 on 19 crystals without moments, the electronic permittivity was typically 2% from the measured one, and at worst 35% too low."}, "notes": ["The indices and the reflectance, at normal incidence, hold well below the gap and above the vibrations, and the polarisability is by Clausius and Mossotti's relation. A single permittivity is a mean over directions, and the single index and the reflectance follow from the mean electronic permittivity. The principal indices are listed lowest first, and the birefringence is their spread.", "Tensors have x along a and y in the plane of a and b, and a Born tensor is that of the atom at its site's listed position, with a row for each direction of the field. An element's sites are numbered in the structure's order.", "The structure's stability wasn't tested in HSE06.", "The remaining notes are on the crystal's structure and ground state.", "The gap in r²SCAN is typically 20 to 30% too narrow, by our tests."], "values": {"electronic_permittivity": 4.23, "refractive_index": 2.06, "principal_refractive_indices": [2.041, 2.049, 2.08], "birefringence": 0.04, "reflectance_below_the_gap": 0.12, "electronic_polarisability_Å3_per_formula_unit": 4.13, "electronic_permittivity_tensor": [[4.2, 0, 0], [0, 4.17, 0], [0, 0, 4.33]], "born_charges_e": [{"site": "Be", "mean": 1.74, "tensor": [[1.68, 0.09, 0.02], [-0.03, 1.75, 0.09], [-0.06, -0.06, 1.79]]}, {"site": "Si", "mean": 3.18, "tensor": [[3.18, -0.13, 0], [0.09, 3.05, -0.13], [0.08, 0.11, 3.3]]}, {"site": "N1", "mean": -2.46, "tensor": [[-2.62, 0.13, -0.03], [0.19, -2.4, -0.07], [-0.01, -0.06, -2.36]]}, {"site": "N2", "mean": -2.46, "tensor": [[-2.24, -0.04, 0.06], [-0.14, -2.4, 0.14], [0.06, 0.15, -2.73]]}]}, "structure": {"cell": {"a": 4.971, "b": 5.741, "c": 4.673}, "sites": [["Be", "4a", 0.083, 0.1252, 0], ["Si", "4a", 0.0851, 0.625, -0.0003], ["N", "4a", 0.0847, 0.1281, 0.3795], ["N", "4a", 0.079, 0.6221, 0.374]], "relaxed_in": "r²SCAN", "starting_structure": "a measured one from the Crystallography Open Database"}, "ground_state": {"method": "r²SCAN", "program": "dft", "energy_above_hull_meV_per_atom": 0, "magnetic_order": "none"}, "run_times": {"this_property": ["HSE06 single point (16 atoms, 3×3×3 k-mesh): 9 s on 16 vCPUs (AMD EPYC).", "HSE06 DFPT permittivity and Born charges with their ground state (16 atoms, 3×3×3 k-mesh, 4×4×4 k-mesh for the field's response in a reduced basis, 3×3×3 k-mesh for the exact exchange in that response): 8.9 min on 16 vCPUs (AMD EPYC).", "Together these used 2.4 vCPU-hours."]}}